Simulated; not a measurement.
{"formula": "Sr6SnGe2", "space_group": "Immm", "property": "orbital make-up of the electronic states", "method": {"name": "r²SCAN, with Löwdin's projections of the states", "program": "our DFT code", "known_error": "In our tests on 61 crystals, our DFT code and VASP agreed within 0.05 eV on a centre and 1 point on a share nine times in ten, but another choice of orbitals often changes a share by 10 to 60% of itself, and typically moves a centre by 0.1 eV, or by 0.3 for an early metal's d and 0.7 for a metal's p."}, "notes": ["Our DFT code projects the states on free atoms' orbitals, made orthogonal by Löwdin's method, and our own script averages over energy, so counts and shares are approximate.", "A shell's centre is the mean energy of the middle 80% of its filled states, over all its element's atoms, and its marks are the means around their 10% and 90% points. Its count includes its share of the bonds, so a formally empty shell has one too.", "Energies are from the Fermi level, and states are counted down to −17 eV. A shell may have gaps between its marks, so its centre is a mean and needn't be a level. Weight in a distant band can pull a mark far out, and the centre too.", "Densities of states are of both spins, and are converged to about 5%, except beside narrow peaks and in dips. Those at the Fermi level are averaged over about 0.1 eV, so beside a steep edge they take in its tail.", "The rest of the states lies in shells that aren't named, such as most elements' outer s, or in no orbital, as between the atoms. Most metals' empty p shells aren't projected on, so their neighbours' counts and shares take in part of that weight.", "The empty d shell of Sr is projected on for the shares, and not for the counts.", "The d shell of Sr is wide enough to take in part of the neighbours' states, so its weight at the Fermi level can be too high.", "These states are calculated without spin–orbit coupling, which would split Sn 5p."], "caution": "The crystal's structure or ground state is in some doubt; see the notes after the results.", "structure": {"cell": {"a": 10.429, "b": 10.862, "c": 11.502}, "sites": [["Sr", "8l", 0, 0.195, 0.242], ["Sr", "8m", 0.3165, 0, 0.335], ["Sr", "8n", 0.2807, 0.1778, 0], ["Sn", "2a", 0, 0, 0], ["Sn", "2c", 0.5, 0.5, 0], ["Ge", "4g", 0, 0.3315, 0], ["Ge", "4j", 0.5, 0, 0.1148]], "relaxed_in": "r²SCAN", "starting_structure": "a calculated one from the Alexandria database"}, "values": {"filled_shells": {"Sn 5s": {"electrons_per_atom": 1.8, "centre_eV": -6.81, "lower_mark_eV": -7.3, "upper_mark_eV": -5.4}, "Sn 5p": {"electrons_per_atom": 4.1, "centre_eV": -1.47, "lower_mark_eV": -2.6, "upper_mark_eV": -0.9}, "Ge 4s": {"electrons_per_atom": 1.7, "centre_eV": -7.74, "lower_mark_eV": -9.1, "upper_mark_eV": -5.5}, "Ge 4p": {"electrons_per_atom": 4.0, "centre_eV": -1.51, "lower_mark_eV": -2.8, "upper_mark_eV": -0.6}}, "states_at_the_fermi_level_per_eV_per_atom": 0.18, "mean_states_per_eV_per_atom_in_ranges_from_the_fermi_level": {"−1.5 to 0 eV": 0.75, "−0.3 to 0 eV": 0.14, "0 to 0.3 eV": 0.18, "0 to 1.5 eV": 0.64}, "shares_at_the_fermi_level_percent": {"Sr 4d": 50, "Ge 4p": 25, "Sn 5p": 7, "Ge 4s": 2, "Sn 5s": 1, "the rest": 15}, "states_at_the_fermi_level_per_eV_per_atom_of_its_element": {"Sr 4d": 0.14, "Sn 5s": 0.022, "Sn 5p": 0.12, "Ge 4s": 0.014, "Ge 4p": 0.21}}, "ground_state": {"method": "r²SCAN", "program": "our DFT code", "energy_above_hull_meV_per_atom": 85, "magnetic_order": "ferromagnetic", "kind_of_order_is_decided_in_this_method": false}, "notes_on_the_results": {"notes": ["Within 1.5 eV of the Fermi level the density of states, per eV and atom and averaged over about 0.1 eV, is highest (1.51) at −1.10 eV. It stays above half of that from −1.43 to −0.88 eV. Within 1.5 eV of the Fermi level it is lowest (0.13) at −0.10 eV.", "The remaining notes are on the crystal's structure and ground state.", "The magnetic order is undecided, since a rougher run with opposed spins, which are slight within the atomic spheres, ended near or below parallel spins and wasn't followed up. DFT often gives a metal weak moments that the real one lacks, so this one's may not be real."]}, "run_times": {"this_property": ["Our DFT code, r²SCAN single point with density of states, 4 runs (18 atoms, 9×9×9 k-mesh for the density of states, spin-polarised): from 5.3 min (5×5×5 k-mesh) to 8.1 min (7×7×7 k-mesh) on 16 vCPUs (Intel Xeon), summing to 26 min.", "Of these, the runs added for the analysis of the shells (methods run: r²SCAN) used 3.6 vCPU-hours.", "Of these, the runs added for the analysis of the Fermi level (methods run: r²SCAN) used 3.5 vCPU-hours.", "A calculation may also rest on runs that weren't added for it."]}}